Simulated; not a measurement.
{"formula": "Pb3Bi(PO4)3", "space_group": "Cc", "property": "relaxed structure and ground state", "method": {"name": "vdW-DF3-opt2", "program": "VASP 6.6.1", "in_general": "The crystal is relaxed with density functional theory in VASP, a plane-wave PAW code, using vdW-DF3-opt2, a nonlocal van der Waals functional, with spin. DFT starts from a learned potential's guess (PET-MAD or PET-OMat) where that lies near the starting structure, and from the starting structure too where the guess goes far. A few collinear magnetic orders are tried wherever a moment survives, and the relaxation keeps the starting symmetry unless such an order lowers it. All this is at 0 K, for perfectly ordered crystals, without zero-point energy, spin–orbit coupling or a Hubbard U. VASP gives the energies, forces and stresses, and our own optimiser moves the atoms and the cell, with the stress corrected for the finite cutoff.", "caveats": ["Spin–orbit coupling, which is left out, may narrow this gap. In our tests on 266 insulators with bismuth, pooled over methods from PBE and r²SCAN to hybrids and G₀W₀, it took 0.45 eV off the gap in the median, and up to 1.7.", "The real crystal is cubic, with Pb and Bi mixed on one site. This is an ordered model of it."]}, "values": {"volume_Å3_per_atom": 14.85, "density_g_per_cm3": 6.57, "formation_energy_eV_per_atom": -2.029, "band_gap_eV": 3.71, "least_direct_gap_eV": 3.76, "magnetic_order": "none"}, "structure": {"cell": {"a": 10.421, "b": 14.703, "c": 9.016, "beta": 125.22}, "sites": [["Pb", "4a", 0, 0.0037, 0], ["Pb", "4a", 0.0774, 0.4311, 0.8659], ["Pb", "4a", 0.1149, 0.2515, 0.2179], ["Bi", "4a", 0.3304, 0.1702, 0.8591], ["P", "4a", 0.251, 0.3691, 0.6134], ["P", "4a", 0.3139, 0.0616, 0.4874], ["P", "4a", 0.4483, 0.311, 0.233], ["O", "4a", 0.0469, 0.1297, 0.6888], ["O", "4a", 0.08, 0.3428, 0.4507], ["O", "4a", 0.1531, 0.0748, 0.3047], ["O", "4a", 0.2555, 0.4, 0.78], ["O", "4a", 0.2746, 0.342, 0.1214], ["O", "4a", 0.2913, 0.0701, 0.6444], ["O", "4a", 0.3052, 0.4463, 0.5453], ["O", "4a", 0.3537, 0.282, 0.6633], ["O", "4a", 0.3796, 0.0368, 0.0061], ["O", "4a", 0.436, 0.1302, 0.5103], ["O", "4a", 0.4572, 0.2102, 0.1857], ["O", "4a", 0.5207, 0.322, 0.4379]], "relaxed_in": "vdW-DF3-opt2", "starting_structure": "a calculated one from the Materials Project", "before_relaxation": {"space_group": "Cc", "cell": {"a": 10.587, "b": 14.959, "c": 9.133, "beta": 125.32}, "sites": [["Pb", "4a", 0, 0.0028, 0], ["Pb", "4a", 0.0849, 0.427, 0.8633], ["Pb", "4a", 0.1113, 0.2498, 0.2033], ["Bi", "4a", 0.339, 0.1659, 0.8565], ["P", "4a", 0.2539, 0.3718, 0.611], ["P", "4a", 0.3186, 0.0629, 0.4808], ["P", "4a", 0.4476, 0.31, 0.2259], ["O", "4a", 0.0512, 0.1249, 0.7032], ["O", "4a", 0.0855, 0.3457, 0.4472], ["O", "4a", 0.168, 0.0782, 0.293], ["O", "4a", 0.2547, 0.4061, 0.771], ["O", "4a", 0.2728, 0.3321, 0.095], ["O", "4a", 0.2838, 0.076, 0.6251], ["O", "4a", 0.3099, 0.4476, 0.5456], ["O", "4a", 0.3568, 0.2863, 0.668], ["O", "4a", 0.3775, 0.0361, 0.0036], ["O", "4a", 0.448, 0.1262, 0.515], ["O", "4a", 0.4724, 0.2127, 0.1838], ["O", "4a", 0.4931, 0.3193, 0.42]]}}, "notes_on_the_results": {"notes": ["Relaxed Pb₃Bi(PO₄)₃: space group Cc, 38 atoms in the primitive cell, 14.85 Å³ per atom, 6.57 g/cm³", "Neighbours: Pb1, Pb2 and Pb3 have 6 O at 2.38 to 2.74 Å [more O from 3.19 Å]. Bi has 6 O at 2.24 to 2.53 Å. P1, P2 and P3 have 4 O at 1.54 to 1.57 Å. O1, O2, O6, O9 and O11 have 1 P at 1.56 to 1.57 Å, 1 Pb at 2.45 to 2.74 Å and 1 Bi at 2.24 to 2.50 Å. O3, O4, O5, O7, O10 and O12 have 1 P at 1.54 to 1.55 Å and 2 Pb at 2.38 to 2.68 Å. O8 has 1 P at 1.56 Å, 1 Pb at 2.52 Å and 1 Bi at 2.53 Å. The shortest Pb–Pb distance is 3.97 Å.", "Formation energy: −2.029 eV per atom, from fcc Pb (space group Fm-3m), rhombohedral Bi (space group R-3m), black P (space group Cmce; measured enthalpies usually start from red P or else from white P, which lies higher) and O₂ molecules.", "Magnetism: no moments survive from a start with parallel spins.", "Band gap (vdW-DF3-opt2): 3.71 eV, indirect, from the zone-boundary point k = (1, 0, −0.5) to a point near k = (0.08, 0.46, 0.15). The least direct gap is 3.76 eV, at a point near k = (0.05, 1, −0.45). Spin–orbit coupling, which is left out, may narrow this gap. In our tests on 266 insulators with bismuth, pooled over methods from PBE and r²SCAN to hybrids and G₀W₀, it took 0.45 eV off the gap in the median, and up to 1.7. Here k is in the reciprocal axes of the conventional cell."]}, "run_times": {"this_calculation": ["The learned potential PET-MAD, first guess at the structure, which DFT may not use (38 atoms): 12 s on 4 vCPUs (Intel Xeon).", "VASP, vdW-DF3-opt2 single point, 2 runs (38 atoms): 2.7 min (2×2×2 k-mesh, spin-polarised, light settings) and 4.8 min (36 k-points) on 32 vCPUs (AMD EPYC).", "The learned potential PET-OMat, finite-difference Hessian to precondition DFT's relaxation (38 atoms): 15 s on 4 vCPUs (Intel Xeon).", "VASP, vdW-DF3-opt2 relaxation (38 atoms, 2×2×2 k-mesh, 6 steps): 11 min on 32 vCPUs (Intel Xeon).", "VASP, vdW-DF3-opt2 single point with band energies (38 atoms, 3×3×3 k-mesh, bands at 100 k-points): 15 min on 32 vCPUs (AMD EPYC).", "Together these used 18 vCPU-hours."]}}